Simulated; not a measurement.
{"formula": "PuBrCl", "space_group": "P3m1", "property": "plasma frequency and Fermi velocity", "method": {"name": "r²SCAN+rVV10", "program": "The DFT code and BoltzTraP2 26.3.1", "known_error": "In our tests on 28 metals, its plasma frequencies missed the measured ones by 13% in the median and were mostly too high, most of all in the magnets Fe and FeSn, at 1.7 and 2.6 times the measured."}, "notes": ["BoltzTraP2 interpolated the bands from 776 irreducible k-points. The sums over the Fermi surface are at 300 K, without spin–orbit coupling. The plasma frequency is Drude's, unscreened. All electrons are taken to have one mean free path λ, which isn't calculated. Correlations that make electrons heavier are left out.", "In reality an actinide's 5f bands are much changed by spin–orbit coupling and by correlation, which are left out, so these figures are only a rough guide wherever those bands reach the Fermi level.", "These are the figures of the magnetic order that is given, and can change much with that order.", "The remaining notes are on the crystal's structure and ground state.", "A partly filled 5f shell has several states in r²SCAN, and a calculation can end in one that is up to 0.1 eV per atom above the lowest, with another gap and another ranking of the magnetic orders. In our tests, r²SCAN's volumes for metals with moments on plutonium ran from 6% too small to 10% too large. In our tests, r²SCAN put plutonium's dihalides, Pu₂Cl₅ and Pu₂Br₅ 50 to 150 meV per atom below mixtures of the metal and the trihalide. That is doubtful, since a study of the phase diagram of Pu and PuCl₃ found no lower chloride (Los Alamos report LADC-5728).", "The ground state's moments on plutonium are the spins alone, without the orbital moments that spin–orbit coupling brings. The real moments on plutonium, and their order, may be quite different, and in many such metals they vanish.", "DFT can miss strong correlation in the 5f bands of plutonium, so the real states at the Fermi level may be quite different.", "Without a U, r²SCAN+rVV10 can turn an insulating oxide or halide with moments into a metal.", "r²SCAN+rVV10 can give a metal moments that are too large, or that the real one lacks, and can choose the wrong order."], "caution": "The crystal's structure or ground state is in some doubt; see the notes after the results.", "structure": {"cell": {"a": 3.848, "c": 6.657}, "sites": [["Pu", "1a", 0, 0, 0], ["Br", "1b", "1/3", "2/3", 0.2904], ["Cl", "1c", "2/3", "1/3", 0.7398]], "relaxed_in": "r²SCAN+rVV10", "starting_structure": "a calculated one from the Alexandria database"}, "values": {"plasma_frequency_eV": 0.61, "rms_fermi_velocity_1e5_m_per_s": 1.0, "resistivity_times_mean_free_path_1e-16_ohm_m2": 213, "lowest_plasma_frequency_eV": 0.29, "highest_plasma_frequency_eV": 0.71, "resistivity_times_mean_free_path_along_best_axis_1e-16_ohm_m2": 155, "resistivity_times_mean_free_path_along_worst_axis_1e-16_ohm_m2": 802, "spin_polarisation_of_current_percent": 100}, "ground_state": {"method": "r²SCAN+rVV10", "program": "dft", "energy_above_hull_meV_per_atom": 105, "magnetic_order": "ferromagnetic", "kind_of_order_is_decided_in_this_method": false}, "notes_on_the_results": {"notes": ["The plasma frequency is 0.71 eV in the ab plane and 0.29 along c, with a root mean square of 0.61.", "The resistivity times λ is 155 × 10⁻¹⁶ Ω m² in the ab plane and 802 along c, with a harmonic mean of 213.", "The mean plasma frequency is 0.61 eV for the majority spin and 0.00 eV for the minority spin, which add in squares. In these sums the two spins have 0.40 and 0.00 states per eV and atom. With one relaxation time, the current's spin polarisation is 100%, in favour of the majority spin.", "The remaining notes are on the crystal's structure and ground state.", "The magnetic order is undecided, since the lowest states are too close to rank with confidence.", "Spin–orbit coupling takes the ground state's density of states at the Fermi level from 0.46 to 0.21 per eV per atom."]}, "run_times": {"this_property": ["r²SCAN+rVV10 single point with band energies, 5 runs (3 atoms, 2,890 k-points, spin-polarised): from 47 s (bands at 320 k-points) to 92 s (bands at 294 k-points) on 16 vCPUs (Intel Xeon), summing to 5.7 min.", "BoltzTraP2, band interpolation and Boltzmann transport, 3 runs (3 atoms, 3 bands): from 3 s (107 irreducible k-points) to 6 s (776 irreducible k-points) on 4 vCPUs (AMD EPYC), summing to 12 s.", "Together these used 92 vCPU-minutes."]}}